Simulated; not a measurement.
{"subject": "a clean grain boundary", "material": "Au (fcc)", "boundary": "Σ67 (337)[1-10] symmetric tilt boundary", "method": "Plane-wave PAW DFT in our DFT code, at 0 K, without vibrations or spin–orbit coupling. The cell is a periodic bicrystal of 54 atoms, with two equivalent boundaries about 14 Å apart. r²SCAN relaxed its atoms (to 0.01 eV/Å, from a shaken start in place of the program's test for saddles) and its third vector, with the other two held at r²SCAN's bulk lattice. The boundary's energy is the bicrystal's excess over the perfect crystal, on the same k-points in the plane. The work of separation is the energy to part one boundary into two faces in the same repeat, so it has no plastic work and no larger reconstruction. The faces are as the cut leaves them, and may keep part of the boundary. r²SCAN relaxed the faces on a coarser mesh, and their energy is on the bicrystal's. The values in PBEsol and RPBE are single points on r²SCAN's structures, scaled evenly to each method's own bulk volume. The bicrystal's mesh has 96 k-points, a Gaussian smearing of 0.15 eV is extrapolated to none, and the smooth cutoff's middle is 450 eV in r²SCAN, 450 eV in PBEsol and 450 eV in RPBE. The search for lower electronic states was on for these energies.", "search": "Potentials only proposed the structures. 10,701 trials, many with annealing, varied the grains' slide and the boundary's number of atoms, in repeats of up to 2 coincidence cells. Most ran on the learned potential NEP89, and the learned potential PET-MAD ranked the best. The first two searches, which were independent, did not end on the same energy. r²SCAN relaxed 5 candidates, and this is the lowest that ended soundly, or the simplest within 0.003 J/m² plus 0.7% of it. The cut is the weakest that the potential found among 32 flat and wavy ones, with the two weakest compared in r²SCAN.", "lab_check": "This sort missed its lab check, of clean boundaries in metals. The median of three of our higher-energy boundaries stood for a polycrystal. The energies were measured hot, and ours are at 0 K. Works of separation are unchecked.", "our_tests": "These are of samples from all our crystals. Of 62 boundaries searched again, about three times as long and from other seeds, 4 fell by 3 to 5% in energy and no other by over 1%. In 30, grains 1.7 times as thick changed the energy by 1.3% on average (at most 6.5%), and the excess volume by 0.03 Å (10% of its mean). Relaxing 13 again, with no symmetry and the program's own tolerances and test for saddles, left 12 within 0.5%, while one grain of the other transformed. On six, VASP's r²SCAN was within 3% of our DFT code's in the work of separation, and in the energy within 4%, or 0.003 J/m² for a twin of 0.02.", "doubts": ["Some of these results are doubtful; see the notes after them."], "geometry": {"relation": "The upper grain is the lower one turned by 180° about the boundary's normal.", "disorientation_deg": 60.5, "lower_grain's_directions": {"x": "[1-10]", "y": "[77-6]"}, "r²SCAN_lattice_constants_A": [4.124, 4.124, 4.124], "in_series": ["symmetric tilt about [1-10], at 62.4° (the tilt angle, which is 0° on (001))"]}, "boundary_energy_J_m2": {"r²SCAN": 0.268, "PBEsol": 0.368, "RPBE": 0.226}, "work_of_separation_J_m2": {"r²SCAN": 1.78, "PBEsol": 1.99, "RPBE": 1.03}, "agreement": "The methods agree on the sign of the boundary's energy, and span 53% of r²SCAN's value. The methods agree on the sign of the work of separation, and span 54% of r²SCAN's value.", "r²SCAN_plain_faces": {"about": "r²SCAN relaxed the perfect crystal's slab, 14 Å thick or more and in its smallest repeat, at the flat cut on this plane that the potential found weakest. Where the grains' planes differ, it's the mean of their two slabs. The work to those faces is the work of that cleaving less the boundary's energy.", "work_of_cleaving_the_perfect_crystal_J_m2": 2.04, "work_of_separation_to_those_faces_J_m2": 1.77}, "r²SCAN_form": {"about": "A bond joins atoms within 3.52 Å. An atom is disturbed if its nearest shells, of twelve or more atoms, lie, as a root mean square, over a tenth of the shortest bond from their places in either grain. A hole's radius is the distance from its middle to the nearest nucleus. Counts are for one boundary.", "excess_volume_A3_per_A2": 0.21, "repeat_in_coincidence_cells": 1, "repeat's_area_A2": 34.8, "the_boundary's_plane_is": "no mirror or glide plane", "disturbed_atoms_per_nm2": 31.6, "net_bonds_missing_per_nm2": 11.5, "bonds_cut_in_separation_per_nm2": 37.3, "shortest_distances_A": {"bicrystal": {"Au–Au": 2.73}, "bulk": {"Au–Au": 2.92}}, "roomiest_hole's_radius_A": {"bicrystal": 2.24, "bulk": 2.06}}, "r²SCAN_sites": {"about": "The 12 most disturbed of the boundary's unlike sites, and then the bulk's.", "columns": ["element", "height_over_the_boundary_A", "in_each_repeat", "bonds", "shortest_bond_A", "mean_bond_A", "voronoi_volume_A3", "bader_charge_e"], "rows": [["Au", -0.43, 1, 11, 2.81, 2.91, 18.2, -0.01], ["Au", -0.66, 1, 12, 2.83, 2.96, 18.5, 0.01], ["Au", 0.61, 1, 11, 2.84, 2.93, 18.7, 0.0], ["Au", 0.76, 1, 11, 2.73, 2.89, 17.8, -0.01], ["Au", -1.17, 1, 11, 2.86, 2.93, 18.5, 0.01], ["Au", -1.93, 1, 11, 2.73, 2.92, 18.3, -0.01], ["Au", -2.19, 1, 11, 2.83, 2.89, 18.0, 0.0], ["Au", 1.85, 1, 11, 2.81, 2.86, 17.0, -0.01], ["Au", 2.07, 1, 11, 2.82, 2.97, 19.0, 0.0], ["Au", 1.82, 1, 12, 2.88, 2.93, 17.9, 0.0], ["Au", 4.23, 1, 12, 2.82, 2.93, 17.3, -0.01], ["Au", 4.75, 1, 12, 2.84, 2.97, 18.3, 0.01], ["Au", "bulk", null, 12, 2.92, 2.92, 17.5, 0.0]]}, "r²SCAN_structure": {"about": "The relaxed bicrystal, in Cartesian Å. One boundary lies at z = 13.82, and the other at about 0.", "cell": [[2.916, 0.0, 0.0], [1.458, 11.936, 0.0], [0.0, 0.0, 27.636]], "atoms": ["Au 1.46 3.28 0.61", "Au 1.46 10.35 0.76", "Au 2.92 1.10 1.82", "Au 2.92 8.15 1.85", "Au 1.46 5.75 2.07", "Au 2.92 10.84 3.18", "Au 2.92 3.62 3.22", "Au 1.46 8.53 4.23", "Au 1.46 1.44 4.41", "Au 2.92 6.14 4.75", "Au 1.46 11.12 5.64", "Au 1.46 3.94 5.83", "Au 2.92 8.78 6.64", "Au 2.92 1.70 6.95", "Au 1.46 6.44 7.38", "Au 2.92 11.31 8.12", "Au 2.92 4.20 8.40", "Au 1.46 8.97 9.10", "Au 1.46 1.87 9.43", "Au 2.92 6.67 10.00", "Au 1.46 11.45 10.64", "Au 1.46 4.39 10.93", "Au 2.92 9.12 11.63", "Au 2.92 2.04 11.89", "Au 1.46 6.88 12.65", "Au 2.92 11.50 13.16", "Au 2.92 4.53 13.38", "Au 2.92 8.65 14.43", "Au 2.92 1.59 14.58", "Au 1.46 10.83 15.64", "Au 1.46 3.78 15.66", "Au 2.92 6.19 15.89", "Au 1.46 1.10 17.00", "Au 1.46 8.32 17.04", "Au 2.92 3.41 18.05", "Au 2.92 10.49 18.23", "Au 1.46 5.79 18.57", "Au 2.92 0.82 19.45", "Au 2.92 7.99 19.65", "Au 1.46 3.16 20.46", "Au 1.46 10.24 20.76", "Au 2.92 5.49 21.20", "Au 1.46 0.63 21.94", "Au 1.46 7.74 22.22", "Au 2.92 2.97 22.92", "Au 2.92 10.06 23.25", "Au 1.46 5.27 23.81", "Au 2.92 0.49 24.45", "Au 2.92 7.55 24.75", "Au 1.46 2.81 25.44", "Au 1.46 9.90 25.71", "Au 2.92 5.05 26.47", "Au 1.46 0.43 26.97", "Au 1.46 7.41 27.20"]}, "notes_on_the_results": {"doubts": ["Few or none of the search's random starts led straight to this form, so a lower one may well exist.", "A lower candidate was set aside, since its grains had distorted to their middles or its relaxation hadn't ended.", "With all its atoms free, the cleaved cell's thin grains or its second boundary changed, and r²SCAN's work of separation was 1.66 J/m². So the half of it around that boundary was held, which can leave the work a few per cent high.", "On the final mesh the cleaved cell has a force of 0.4 eV/Å left, counting its held atoms.", "The grains are distorted even in their middles (an atom's neighbours lie up to 0.17 Å from their places), so the two boundaries interact. "]}, "run_times": ["search for the boundary's low forms, on the learned potential NEP89 (in LAMMPS) and the learned potential PET-MAD, 4 runs: 759 to 1,028 s each on 16 vCPUs (AMD EPYC, Intel Xeon).", "r²SCAN relaxation of the bulk, in our DFT code (1 atoms): 11 s on 16 vCPUs (AMD EPYC).", "r²SCAN relaxation of one form of the boundary, with single points of it and of the perfect crystal, in our DFT code, 5 runs (50 to 56 atoms): 314 to 803 s each on 16 vCPUs (AMD EPYC 9R45, Intel Xeon).", "r²SCAN single points of the bicrystal and the perfect crystal, in our DFT code (54 atoms): 1,530 s on 16 vCPUs (Intel Xeon Platinum 8488C).", "search for the weakest cut, on the learned potential PET-MAD, 2 runs (54 atoms): 85 to 147 s each on 16 vCPUs (AMD EPYC).", "r²SCAN relaxation and single point of the cleaved cell, in our DFT code, 5 runs (28 to 54 atoms): 265 to 1,591 s each on 16 vCPUs (AMD EPYC, Intel Xeon).", "PBEsol relaxation of the bulk, in our DFT code (1 atoms): 11 s on 16 vCPUs (AMD EPYC).", "PBEsol single points of the bicrystal and the perfect crystal, in our DFT code (54 atoms): 361 s on 16 vCPUs (Intel Xeon).", "PBEsol single point of the cleaved cell, in our DFT code (54 atoms): 578 s on 16 vCPUs (AMD EPYC).", "RPBE relaxation of the bulk, in our DFT code (1 atoms): 11 s on 16 vCPUs (AMD EPYC).", "RPBE single points of the bicrystal and the perfect crystal, in our DFT code (54 atoms): 602 s on 16 vCPUs (Intel Xeon).", "RPBE single point of the cleaved cell, in our DFT code (54 atoms): 1,545 s on 16 vCPUs (Intel Xeon).", "search for the perfect crystal's weakest flat cut, on the learned potential PET-MAD (28 atoms): 35 s on 8 vCPUs (AMD EPYC)."]}